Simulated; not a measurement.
{"formula": "Mg7(PO4)2(OH)8", "space_group": "P2_1/c", "property": "band gap under pressure", "method": {"name": "r²SCAN, from cells of slightly less and more volume with the shape and atoms relaxed, at 0 K", "program": "dft", "known_error": "In our tests of r²SCAN on nine mostly stiff crystals without moments, the gap's dE/d ln V was on average 1.0 eV from the measured one and its dE/dP 7 meV per GPa, though a soft crystal's error per GPa can be many times that."}, "notes": ["The remaining notes are on the crystal's structure and ground state.", "The gap in r²SCAN is typically 20 to 30% too narrow, by our tests."], "values": {"gap_slope_with_pressure_meV_per_GPa": 79.4, "gap_slope_with_log_volume_eV": -6.92, "least_direct_gap_slope_with_log_volume_eV": -6.93, "hydrostatic_bulk_modulus_GPa": 87.2}, "structure": {"cell": {"a": 5.236, "b": 11.626, "c": 10.474, "beta": 113.9}, "sites": [["Mg", "2a", 0, 0, 0], ["Mg", "4e", 0.0494, 0.1767, 0.7888], ["Mg", "4e", 0.2514, 0.7091, 0.9957], ["Mg", "4e", 0.2547, 0.0695, 0.505], ["H", "4e", 0.2639, 0.2522, 0.6274], ["H", "4e", 0.2944, 0.5246, 0.8019], ["H", "4e", 0.3199, 0.1581, 0.3062], ["H", "4e", 0.3508, 0.6323, 0.6538], ["P", "4e", 0.3202, 0.5801, 0.2896], ["O", "4e", 0.1654, 0.6545, 0.5896], ["O", "4e", 0.1648, 0.1817, 0.6255], ["O", "4e", 0.1862, 0.5699, 0.1251], ["O", "4e", 0.2046, 0.0145, 0.8545], ["O", "4e", 0.2463, 0.6989, 0.3277], ["O", "4e", 0.3133, 0.5635, 0.8872], ["O", "4e", 0.3322, 0.1991, 0.3897], ["O", "4e", 0.3609, 0.0701, 0.1629]], "relaxed_in": "r²SCAN", "starting_structure": "a measured one from the Crystallography Open Database"}, "ground_state": {"method": "r²SCAN", "program": "dft", "energy_above_hull_meV_per_atom": 0, "band_gap_eV": 5.81, "magnetic_order": "none"}, "notes_on_the_results": {"notes": ["With 2% less and more volume (steps of 0.02 in ln V), and the shape and atoms relaxed, the pressure changes by +1.84 and −1.65 GPa, which is a bulk modulus of 87.2 GPa. Each 1% of volume changes a by 0.38%, b by 0.23% and c by 0.29%, and the angles too.", "The r²SCAN gap changes by +139 meV when squeezed and by −138 meV when stretched, so dE/d ln V is −6.92 eV and dE/dP is 79.4 meV per GPa.", "The least direct gap changes by +140 meV when squeezed and by −137 meV when stretched, so its dE/d ln V is −6.93 eV and its dE/dP is 79.5 meV per GPa."]}, "run_times": {"this_property": ["r²SCAN relaxation in a fixed cell, 7 runs (66 atoms, 72 k-points): from 66 s to 2.3 min (both of those: 5 steps) on 16 vCPUs, summing to 13 min.", "r²SCAN single point with band energies, 3 runs (66 atoms, 20 k-points): from 18 s (bands at 35 k-points) to 30 s (bands at 74 k-points) on 16 vCPUs (AMD EPYC), summing to 72 s.", "Together these used 3.7 vCPU-hours."]}}